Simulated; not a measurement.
{"formula": "Sr3LaMn2W2O12", "space_group": "P2_1", "property": "effective masses", "method": {"name": "r²SCAN+U without spin–orbit coupling or phonons, as the bare bands' conductivity masses, averaged over each edge's carriers at 300 K", "program": "The DFT code and BoltzTraP2 26.3.1"}, "notes": ["A carrier's mass is the harmonic mean over directions.", "The distance to the next band is the least at one k-point, among the states within 0.1 eV of the edge.", "Spin–orbit coupling on its heavy atoms can change the masses markedly.", "The moments are held in their order, which a real crystal may have lost at 300 K. Another order, even of nearly the same energy, can halve or double a heavy mass.", "Values are capped at 50 mₑ. A heavier mass is only rough, and the interpolation's noise can make it far too light.", "The calculated cell is nearly 2 copies of a smaller one. That folds the bands, so the next band can be the same one, brought from another wavevector.", "These masses can depend strongly on the U, and with the same U two codes differed by a quarter in one of our tests. Real carriers in such a crystal may hop as small polarons, which are left out.", "The remaining notes are on the crystal's structure and ground state.", "The gap in r²SCAN+U may be too narrow, but a U on Mo or W can also open a gap in a crystal that is really a metal.", "The magnetic orders were compared without spin–orbit coupling, which is strong on W, and can change which is lowest.", "r²SCAN+U can choose the wrong magnetic order, or give one to a crystal that really has none."], "caution": "Some of these results are doubtful; see the notes after them.", "structure": {"cell": {"a": 5.693, "b": 5.766, "c": 15.946, "beta": 90.25}, "sites": [["Sr", "2a", 0.236, 0.0077, 0.0002], ["Sr", "2a", 0.2441, 1, 0.4992], ["Sr", "2a", 0.2599, 0.9344, 0.7549], ["La", "2a", 0.2578, 0.9287, 0.2428], ["Mn", "2a", 0.2477, 0.4647, 0.3744], ["Mn", "2a", 0.254, 0.4716, 0.8772], ["W", "2a", 0.2458, 0.4702, 0.124], ["W", "2a", 0.2494, 0.4671, 0.6243], ["O", "2a", -0.013, 0.264, 0.6065], ["O", "2a", 0.0322, 0.7669, 0.8899], ["O", "2a", 0.0464, 0.7537, 0.1088], ["O", "2a", 0.0547, 0.7335, 0.6039], ["O", "2a", 0.1694, 0.4844, 0.7407], ["O", "2a", 0.178, 0.4912, 0.2452], ["O", "2a", 0.3207, 0.4501, 0.5066], ["O", "2a", 0.3277, 0.4582, 0.01], ["O", "2a", 0.4439, 0.186, 0.15], ["O", "2a", 0.4548, 0.2055, 0.6457], ["O", "2a", 0.478, 0.1631, 0.3553], ["O", "2a", 0.4834, 0.1882, 0.8511]], "relaxed_in": "r²SCAN+U (U = 1.7 eV on Mn and 3 eV on W)", "starting_structure": "a calculated one from the Materials Project"}, "values": {"electron_mass_mₑ": 1.4, "electron_masses_by_direction_mₑ": {"along b": 0.82, "along a": 1.1, "along c": "over 50"}, "electron_density_of_states_mass_mₑ": 1.8, "effective_density_of_conduction_states_at_300_K_per_cm3": 6.1e+19, "distance_to_the_next_conduction_band_of_its_spin_eV": 0.27, "hole_mass_mₑ": 3.6, "hole_masses_by_direction_mₑ": {"along b": 1.6, "along a": 4.2, "along c": "over 50"}, "hole_density_of_states_mass_mₑ": 3.7, "effective_density_of_valence_states_at_300_K_per_cm3": 1.8e+20, "distance_to_the_next_valence_band_of_its_spin_eV": 0.68}, "ground_state": {"method": "r²SCAN+U", "program": "dft", "energy_above_hull_meV_per_atom": 18, "magnetic_order": "antiferromagnetic"}, "notes_on_the_results": {"notes": ["Electrons: 0.82 mₑ along b, 1.11 along a and 9700 along c, with a harmonic mean of 1.42. Their density-of-states mass, with all bands and valleys, is 1.81 mₑ. At the edge's own wavevector, the next band of its spin lies 0.37 eV higher. Among the states within 0.1 eV of the edge, that vertical distance falls to about 0.27 eV.", "Holes: 1.65 mₑ along b, 4.23 along a and over 100000 along c, with a harmonic mean of 3.56. Their density-of-states mass, with all bands and valleys, is 3.69 mₑ. At the edge's own wavevector, the next band of its spin lies 1.16 eV lower. Among the states within 0.1 eV of the edge, that vertical distance falls to about 0.68 eV.", "The remaining notes are on the crystal's structure and ground state.", "Another structure of this formula, one from the Materials Project in space group P1, lies 6 meV per atom below the crystal.", "The lowest calculated mixture of competing phases rests on the fitted energy of W, with which that metal's compounds are usually off by 0.1 eV for each of its atoms, and seldom by over 0.3. Alloys and other metal-rich compounds of W are left out in r²SCAN+U, and one of them might lower the mixture."], "on_the_method": {"known_error": "We have no test on magnets or on bands as narrow as its holes', whose masses depend strongly on the functional and the U, and whose real carriers often hop as small polarons."}}, "run_times": {"this_property": ["r²SCAN+U single point with band energies, 5 runs (40 atoms, 80 k-points, spin-polarised): from 4.3 min (bands at 51 k-points) to 11 min (bands at 301 k-points) on 16 vCPUs, summing to 40 min.", "BoltzTraP2, band interpolation and Boltzmann transport (40 atoms, 10 bands, 572 irreducible k-points): 5 s on 4 vCPUs (Intel Xeon).", "Together these used 11 vCPU-hours."]}}